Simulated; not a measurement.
{"formula": "Ag2Sc2USe6", "space_group": "C2/m", "property": "Bader charges", "method": {"name": "r²SCAN+rVV10, with Bader's analysis of the density", "program": "our DFT code", "known_error": "In our tests on over 100 crystals, our DFT code's and VASP's mean charges of an element differed by 0.01 e in the median, and by about 0.3 e at most, in perchlorates, where our DFT code's match a calculation with all the electrons."}, "notes": ["A Bader charge is not an oxidation state: in a salt it's usually smaller, and in an alloy it also counts how the atoms share the space.", "Our own script averages the atoms' charges, and gives any maximum of the density on a bond between two like atoms of a non-metal or metalloid to those atoms.", "The values leave out spin–orbit coupling.", "The remaining notes are on the crystal's structure and ground state.", "A partly filled 5f shell has several states in r²SCAN, and a calculation can end in one that is up to 0.1 eV per atom above the lowest, with another gap and another ranking of the magnetic orders.", "The ground state's moments on uranium are the spins alone, without the orbital moments that spin–orbit coupling brings. The real moments on uranium, and their order, may be quite different, or they may vanish.", "r²SCAN puts the filled 5f levels of uranium too high and the empty ones too low, so the real gap may be much wider than r²SCAN's.", "r²SCAN+rVV10 can choose the wrong magnetic order, or give one to a crystal that really has none."], "structure": {"cell": {"a": 6.892, "b": 11.983, "c": 6.661, "beta": 102.22}, "sites": [["Ag", "4g", 0, 0.1221, 0], ["Sc", "4h", 0, 0.3335, 0.5], ["U", "2c", 0, 0, 0.5], ["Se", "4i", 0.302, 0, 0.2665], ["Se", "8j", 0.222, 0.1744, 0.7324]], "relaxed_in": "r²SCAN+rVV10", "starting_structure": "a calculated one from the Alexandria database"}, "values": {"mean_charges_e": {"Ag": 0.39, "Sc": 1.79, "U": 1.95, "Se": -1.05}, "mean_basin_volumes_Å3": {"Ag": 19.7, "Sc": 10.8, "U": 20.1, "Se": 31.3}}, "ground_state": {"method": "r²SCAN+rVV10", "program": "our DFT code", "energy_above_hull_meV_per_atom": 33, "magnetic_order": "antiferromagnetic"}, "run_times": {"this_property": ["Our DFT code, r²SCAN+rVV10 single point with Bader charges (22 atoms, 90 k-points, spin-polarised): 5.3 min on 16 vCPUs (Intel Xeon)."]}}